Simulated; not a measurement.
{"formula": "Nb2FePt", "space_group": "P4/mmm", "property": "orbital make-up of the electronic states", "method": {"name": "r²SCAN, with Löwdin's projections of the states", "program": "our DFT code", "known_error": "In our tests on 61 crystals, our DFT code and VASP agreed within 0.05 eV on a centre and 1 point on a share nine times in ten, but another choice of orbitals often changes a share by 10 to 60% of itself, and typically moves a centre by 0.1 eV, or by 0.3 for an early metal's d and 0.7 for a metal's p."}, "notes": ["Our DFT code projects the states on free atoms' orbitals, made orthogonal by Löwdin's method, and our own script averages over energy, so counts and shares are approximate.", "A shell's centre is the mean energy of the middle 80% of its filled states, over all its element's atoms, and its marks are the means around their 10% and 90% points. Its count includes its share of the bonds, so a formally empty shell has one too.", "Energies are from the Fermi level, and states are counted down to −12 eV, or −17 for Nb 4d. A shell may have gaps between its marks, so its centre is a mean and needn't be a level. Weight in a distant band can pull a mark far out, and the centre too.", "Densities of states are of both spins, and are converged to about 5%, except beside narrow peaks and in dips. Those at the Fermi level are averaged over about 0.1 eV, so beside a steep edge they take in its tail.", "The rest of the states lies in shells that aren't named, such as most elements' outer s, or in no orbital, as between the atoms. Most metals' empty p shells aren't projected on, so their neighbours' counts and shares take in part of that weight.", "These states are calculated without spin–orbit coupling, which would split Pt 5d.", "The remaining notes are on the crystal's structure and ground state.", "r²SCAN puts the magnetic metals Cr, Fe and Co too low in energy beside many of their compounds, so one that has been made can seem unstable, most of all where that element is among its competing phases.", "r²SCAN can give a metal moments that are too large, or that the real one lacks, and can choose the wrong order."], "caution": "The crystal's structure or ground state is in some doubt; see the notes after the results.", "structure": {"cell": {"a": 2.882, "c": 7.438}, "sites": [["Nb", "2g", 0, 0, 0.2265], ["Fe", "1c", 0.5, 0.5, 0], ["Pt", "1d", 0.5, 0.5, 0.5]], "relaxed_in": "r²SCAN", "starting_structure": "a calculated one from the Alexandria database"}, "values": {"filled_shells": {"Nb 4d": {"electrons_per_atom": 4.3, "centre_eV": -2.5, "lower_mark_eV": -5.1, "upper_mark_eV": -0.5}, "Fe 3d": {"electrons_per_atom": 6.7, "centre_eV": -2.25, "lower_mark_eV": -3.8, "upper_mark_eV": -0.6}, "Pt 5d": {"electrons_per_atom": 8.9, "centre_eV": -3.94, "lower_mark_eV": -5.5, "upper_mark_eV": -1.7}}, "states_at_the_fermi_level_per_eV_per_atom": 0.66, "mean_states_per_eV_per_atom_in_ranges_from_the_fermi_level": {"−1.5 to 0 eV": 0.96, "−0.3 to 0 eV": 0.69, "0 to 0.3 eV": 0.69, "0 to 1.5 eV": 0.81}, "shares_at_the_fermi_level_percent": {"Nb 4d": 54, "Fe 3d": 26, "Pt 5d": 9, "the rest": 11}, "states_at_the_fermi_level_per_eV_per_atom_of_its_element": {"Nb 4d": 0.71, "Fe 3d": 0.67, "Pt 5d": 0.24}}, "ground_state": {"method": "r²SCAN", "program": "our DFT code", "energy_above_hull_meV_per_atom": 146, "magnetic_order": "ferromagnetic", "kind_of_order_is_decided_in_this_method": false}, "notes_on_the_results": {"notes": ["Within 1.5 eV of the Fermi level the density of states, per eV and atom and averaged over about 0.1 eV, is highest (1.26) at −0.50 eV. Within 1.5 eV of the Fermi level it is lowest (0.61) at +1.35 eV.", "The remaining notes are on the crystal's structure and ground state.", "The magnetic order is undecided, since the lowest states are too close to rank with confidence."]}, "run_times": {"this_property": ["Our DFT code, r²SCAN single point with density of states (4 atoms, 720 k-points, 4,761-point k-mesh for the density of states, spin-polarised): 85 s on 4 vCPUs (Intel Xeon)."]}}